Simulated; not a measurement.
{"formula": "Ge5SeS4", "space_group": "C2/m", "property": "phonon spectrum", "method": {"name": "harmonic phonons by finite displacements in r²SCAN", "program": "Our DFT code for the forces and phonopy 4.13 for the interpolation, with our own scripts for the force constants and sums", "known_error": "In our tests of r²SCAN, 11 of 136 crystals with a measured structure had an imaginary mode, and in 7 crystals whose lowest mode was at 20i to 73i cm⁻¹, VASP's lay within 9 cm⁻¹ of it."}, "notes": ["The force constants are from frozen waves at 14 distinct wavevectors, on a superlattice that is at least 15 Å across.", "The electrons are smeared by 0.15 eV, which weakens any anomaly that comes from the Fermi surface.", "The zone's boundary is listed only where a wave doubles the cell.", "The dispersion's lines are in the reciprocal axes of the conventional cell, and run from Γ up to the wave that doubles the primitive cell. A point with * is interpolated, which is least sure for the lowest branches, and can make a real mode imaginary.", "A negative frequency is an imaginary one.", "Wavevectors q are in the reciprocal axes of the conventional cell."], "caution": "Some of these results are doubtful; see the notes after them.", "structure": {"cell": {"a": 12.755, "b": 3.851, "c": 9.456, "beta": 119.45}, "sites": [["Ge", "2a", 0, 0, 0], ["Ge", "4i", 0.2046, 0, 0.8021], ["Ge", "4i", 0.4024, 0, 0.614], ["Se", "2c", 0, 0, 0.5], ["S", "4i", 0.1998, 0, 0.2923], ["S", "4i", 0.4049, 0, 0.105]], "relaxed_in": "r²SCAN", "starting_structure": "a calculated one from the Alexandria database"}, "values": {"has_imaginary_modes": null, "highest_frequency_cm-1": 271, "optical_frequencies_at_gamma_cm-1": null, "frequencies_at_zone_boundary_cm-1": null, "dispersion_cm-1": null, "density_of_states": null, "mean_frequency_cm-1": null, "zero_point_energy_meV_per_atom": null, "vibrational_entropy_J_per_K_mol_atoms": null, "isochoric_heat_capacity_J_per_K_mol_atoms": null}, "ground_state": {"method": "r²SCAN", "program": "our DFT code", "energy_above_hull_meV_per_atom": 156, "magnetic_order": "none"}, "notes_on_the_results": {"notes": ["The imaginary modes weren't calculated again with more k-points, although too few can make one where the bands are steep.", "It isn't settled whether any mode is imaginary. The lowest calculated mode is 140i cm⁻¹ at Γ. It has 55% of its kinetic energy on S and 35% on Ge, and moves the atoms mostly along b. S moves furthest.", "This metal's bands cross so steeply that the k-mesh of its ground state shows a gap. In our test on such a metal, KMo₃Se₃, a strongly imaginary mode vanished with three times the k-points along its chains, so only the highest frequency counts as a value.", "The sums over the modes don't count as values, since they need every mode to be real, which is in doubt. With every imaginary mode, which is 13.3% of all, taken as a real one of the same size, the sums over the zone give a mean frequency of 123 cm⁻¹, a zero-point energy of 22.9 meV per atom, and at 298 K an entropy of 42.3 and a heat capacity of 24.1 J/(K·mol of atoms).", "It's calculated as a metal, without LO–TO splitting, so if the real crystal has a gap, the top of each band of modes may be too low.", "The remaining notes are on the crystal's structure and ground state.", "The ground state's bands, in r²SCAN, touch or overlap only slightly, and that functional can close a real gap."]}, "run_times": {"this_property": ["Our DFT code, r²SCAN single point, 188 runs: from 21 s (10 atoms, 512 k-points) to 4.9 min (40 atoms, 128 k-points) on 16 vCPUs, summing to 4.2 h.", "phonopy, phonon spectrum and thermal properties from given force constants (10 atoms): 2 s on 4 vCPUs (AMD EPYC).", "phonopy, phonon density of states from given force constants (10 atoms): 2 s on 4 vCPUs (AMD EPYC).", "phonopy, phonon dispersion from given force constants (10 atoms): 1 s on 4 vCPUs (AMD EPYC).", "Together these used 67 vCPU-hours."]}}